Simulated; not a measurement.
{"formula": "AgReO4", "space_group": "I4_1/a", "property": "quasiparticle band gap", "method": {"name": "G₀W₀ from r²SCAN with the DFT code's correction for the incomplete basis, without phonons or spin–orbit coupling, but for the values that name the coupling", "program": "The DFT code, with the basis correction from", "known_error": "In our tests on 13 compounds of Ru, Pd, Os, Ir or Pt, G₀W₀ from r²SCAN with the basis correction and the self-energy's diagonal alone missed 8 measured band gaps by 0.1 eV on average (by 13% in the median) and by 0.3 at worst, and was too wide in 5 and too narrow in 3. It lay from 0.12 eV below to 0.54 eV above the 5 measured optical gaps, which excitons can lower, and differed from them by 10% in the median. Spin–orbit coupling was included in those tests. No compound of Re was in those tests. No compound in those tests contains O, or has a measured gap over 2 eV, so the error may be larger here. In our tests on 47 oxides of early transition metals, with an extrapolated basis, G₀W₀ from r²SCAN was nearly always too wide: by 0.3 eV on average against ten band gaps, and by 1.2 against 37 edges of absorption."}, "notes": ["For the gap with spin–orbit coupling, each band edge is moved as the coupling moves it in r²SCAN.", "Excitons absorb light below this gap: by some tens of meV in a covalent semiconductor, by up to several tenths of an eV in an oxide, and by 1 to 4 eV where molecular ions or separate groups, such as NO₂⁻ or VO₄³⁻, hold them.", "Coordinates of k are in the reciprocal axes of the conventional cell."], "structure": {"origin_choice": 2, "cell": {"a": 5.366, "c": 11.583}, "sites": [["Ag", "4a", 0, 0.25, 0.125], ["Re", "4b", 0, 0.25, 0.625], ["O", "16f", 0.1361, 0.02, 0.7097]], "relaxed_in": "r²SCAN", "starting_structure": "a measured one from the Crystallography Open Database"}, "values": {"band_gap_eV": 4.43, "gap_type": "indirect", "valence_top_at": "near k = (0.17, 0.33, 0)", "conduction_bottom_at": "near k = (0, 0, 0.56)", "least_direct_gap_eV": 4.55, "least_direct_gap_at": "near k = (0, 0, 0.67)", "numerical_error_eV": 0.25, "quasiparticle_weight_at_valence_top": 0.74, "quasiparticle_weight_at_conduction_bottom": 0.79, "gap_between_the_same_states_in_r²SCAN_eV": 2.46, "gap_between_the_same_states_with_bare_exchange_eV": 12.6, "band_gap_with_spin_orbit_eV": 4.35, "least_direct_gap_with_spin_orbit_eV": 4.46}, "ground_state": {"method": "r²SCAN", "program": "dft", "energy_above_hull_meV_per_atom": 0, "band_gap_eV": 2.45, "band_gap_with_spin_orbit_eV": 2.37, "magnetic_order": "none"}, "notes_on_the_results": {"notes": ["On 32 k-points, with the screening and the empty bands cut off at 100 eV, G₀W₀'s gap is an unconverged 4.18 eV between the final edge states. Extrapolating the mesh, from 16 and 32 points, changes that by 0.00 eV. The DFT code's own correction for the incomplete basis, taken from two further runs on that finer mesh, one without it and one with it and with the program's own choice of bands and screening cutoff, changes it by +0.26 eV. An edge lies between the mesh's points, where the correction is interpolated. The numerical error is about ±0.25 eV, mostly from the basis. The basis's share of that error isn't measured for this crystal, but is taken as 40% of the correction, and at least 0.25 eV.", "The compact d levels of Ag and Re converge very slowly with the basis in GW, so where they form a band edge, the gap rests on the DFT code's correction for that basis, and may be off by a few tenths of an eV. Its accuracy isn't established for Re, where the error may be larger.", "As is usual, this G₀W₀ takes only the self-energy's diagonal, and linearises the quasiparticle equation. The weights Z are from the runs without the basis correction.", "The DFT code gives the quasiparticle levels and their correction for the basis, and our own scripts extrapolate them in k-points and interpolate them onto a denser mesh of k-points."]}, "run_times": {"this_property": ["G₀W₀@r²SCAN quasiparticle energies with their ground state, 2 runs (12 atoms, 437 bands, 100 eV screening cutoff): 14 s (16 k-points) and 26 s (32 k-points) on 4 vCPUs (AMD EPYC).", "r²SCAN single point with band energies, 2 runs (12 atoms, 75 k-points): 5 s (bands at 4 k-points) and 5 s (bands at 5 k-points) on 4 vCPUs (AMD EPYC).", "G₀W₀@r²SCAN quasiparticle energies without the basis correction, with their ground state (12 atoms, 32 k-points, 437 bands, 100 eV screening cutoff): 52 s on 4 vCPUs (Intel Xeon).", "G₀W₀@r²SCAN quasiparticle energies with the basis correction, with their ground state (12 atoms, 32 k-points, 308 bands, 101 eV screening cutoff): 72 s on 4 vCPUs (Intel Xeon).", "r²SCAN+SOC single point with band energies (12 atoms, 75 k-points, with a search for the band edges over many further k-points): 11 s on 16 vCPUs (AMD EPYC).", "Together these used 15 vCPU-minutes."]}}